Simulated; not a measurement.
{"formula": "Ca3Cu8Sn4", "space_group": "P6_3mc", "property": "orbital make-up of the electronic states", "method": {"name": "r²SCAN, with Löwdin's projections of the states", "program": "our DFT code", "known_error": "In our tests on 61 crystals, our DFT code and VASP agreed within 0.05 eV on a centre and 1 point on a share nine times in ten, but another choice of orbitals often changes a share by 10 to 60% of itself, and typically moves a centre by 0.1 eV, or by 0.3 for an early metal's d and 0.7 for a metal's p."}, "notes": ["Our DFT code projects the states on free atoms' orbitals, made orthogonal by Löwdin's method, and our own script averages over energy, so counts and shares are approximate.", "A shell's centre is the mean energy of the middle 80% of its filled states, over all its element's atoms, and its marks are the means around their 10% and 90% points. Its count includes its share of the bonds, so a formally empty shell has one too.", "Energies are from the Fermi level, and states are counted down to −12 eV, or −17 for Sn 5s and Sn 5p. A shell may have gaps between its marks, so its centre is a mean and needn't be a level. Weight in a distant band can pull a mark far out, and the centre too.", "Densities of states are of both spins, and are converged to about 5%, except beside narrow peaks and in dips. Those at the Fermi level are averaged over about 0.1 eV, so beside a steep edge they take in its tail.", "The rest of the states lies in shells that aren't named, such as most elements' outer s, or in no orbital, as between the atoms. Most metals' empty p shells aren't projected on, so their neighbours' counts and shares take in part of that weight.", "The empty d shell of Ca is projected on for the shares, and not for the counts.", "The d shell of Ca is wide enough to take in part of the neighbours' states, so its weight at the Fermi level can be too high.", "These states are calculated without spin–orbit coupling, which would split Sn 5p."], "structure": {"cell": {"a": 9.098, "c": 7.667}, "sites": [["Ca", "6c", 0.4755, 0.5245, 0], ["Cu", "2a", 0, 0, 0.2232], ["Cu", "2b", "1/3", "2/3", 0.3352], ["Cu", "6c", 0.101, 0.899, 0.9752], ["Cu", "6c", 0.1626, 0.8374, 0.6664], ["Sn", "2b", "1/3", "2/3", 0.6926], ["Sn", "6c", 0.1685, 0.8315, 0.2927]], "relaxed_in": "r²SCAN", "starting_structure": "a calculated one from the Materials Project"}, "values": {"filled_shells": {"Cu 3d": {"electrons_per_atom": 9.8, "centre_eV": -3.16, "lower_mark_eV": -4.3, "upper_mark_eV": -2.2}, "Sn 5s": {"electrons_per_atom": 1.6, "centre_eV": -7.77, "lower_mark_eV": -9.5, "upper_mark_eV": -2.9}, "Sn 5p": {"electrons_per_atom": 3.8, "centre_eV": -2.77, "lower_mark_eV": -5.5, "upper_mark_eV": -0.5}}, "states_at_the_fermi_level_per_eV_per_atom": 0.37, "mean_states_per_eV_per_atom_in_ranges_from_the_fermi_level": {"−1.5 to 0 eV": 0.45, "−0.3 to 0 eV": 0.39, "0 to 0.3 eV": 0.41, "0 to 1.5 eV": 0.28}, "shares_at_the_fermi_level_percent": {"Sn 5p": 41, "Ca 3d": 20, "Cu 3d": 15, "Sn 5s": 2, "the rest": 21}, "states_at_the_fermi_level_per_eV_per_atom_of_its_element": {"Ca 3d": 0.37, "Cu 3d": 0.11, "Sn 5s": 0.032, "Sn 5p": 0.57}}, "ground_state": {"method": "r²SCAN", "program": "our DFT code", "energy_above_hull_meV_per_atom": 5, "magnetic_order": "none"}, "notes_on_the_results": {"notes": ["Within 1.5 eV of the Fermi level the density of states, per eV and atom and averaged over about 0.1 eV, is highest (0.55) at −1.45 eV. Within 1.5 eV of the Fermi level it is lowest (0.14) at +1.00 eV."]}, "run_times": {"this_property": ["Our DFT code, r²SCAN single point with density of states, 2 runs (30 atoms, 5×5×5 k-mesh, 9×9×9 k-mesh for the density of states): 3.0 to 3.2 min each on 16 vCPUs (AMD EPYC).", "Of these, the runs added for the analysis of the shells (methods run: r²SCAN) used 52 vCPU-minutes.", "Of these, the runs added for the analysis of the Fermi level (methods run: r²SCAN) used 48 vCPU-minutes.", "A calculation may also rest on runs that weren't added for it."]}}